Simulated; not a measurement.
{"formula": "La2CeCuS5", "space_group": "Cmc2_1", "property": "electric field gradients and quadrupole couplings", "method": {"name": "r²SCAN", "program": "dft", "known_error": "These runs use the DFT code's usual PAW data, as the ground state did."}, "notes": ["The gradients are for atoms at rest. Vzz is the tensor's principal value of largest size. A coupling is the size of eQVzz/h, for the isotope's tabulated quadrupole moment Q (Stone, IAEA, INDC(NDS)-0833, 2021). A site's number counts its element's sites in the structure's order.", "Spin–orbit coupling is left out, which can move the gradients at and beside Ce. In our tests it moved some heavy elements' by next to nothing, and Bi's in Bi₂Se₃ by over half.", "The gradients are those of the magnetic state, whose order, uneven filling of the orbitals or slight distortion can give a site a gradient or an asymmetry that the structure's symmetry forbids. Where it makes a site's atoms differ, the largest is given. An NQR line leaves out the hyperfine field of that order, which would split it.", "The remaining notes are on the crystal's structure and ground state.", "r²SCAN leaves the 4f electron of trivalent Ce at the Fermi level, which can make an insulator a metal. A partly filled 4f shell has several states in r²SCAN, and a calculation can end in one that is up to 0.1 eV per atom above the lowest.", "r²SCAN can give a metal moments that are too large, or that the real one lacks, and can choose the wrong order."], "caution": "Some of these results are doubtful; see the notes after them.", "structure": {"cell": {"a": 4.012, "b": 16.764, "c": 12.24}, "sites": [["La", "4a", 0, 0.1123, 0], ["La", "4a", 0, 0.1203, 0.3448], ["Ce", "4a", 0, 0.1765, 0.6635], ["Cu", "4a", 0, 0.4537, 0.2733], ["S", "4a", 0, 0.0121, 0.6875], ["S", "4a", 0, 0.2972, 0.0007], ["S", "4a", 0, 0.3192, 0.3292], ["S", "4a", 0, 0.3442, 0.6723], ["S", "4a", 0, 0.4904, 0.9428]], "relaxed_in": "r²SCAN", "starting_structure": "a calculated one from the Alexandria database"}, "values": {"sites": {"La1": {"Vzz_1e21_V_per_m2": 4.04, "asymmetry": 0.87, "isotope": "139La", "quadrupole_coupling_size_MHz": 20.1, "highest_NQR_line_MHz": 3.96}, "La2": {"Vzz_1e21_V_per_m2": 4.79, "asymmetry": 0.16, "isotope": "139La", "quadrupole_coupling_size_MHz": 23.8, "highest_NQR_line_MHz": 5.1}, "Ce": {"Vzz_1e21_V_per_m2": null}, "Cu": {"Vzz_1e21_V_per_m2": 3.7, "asymmetry": 0.03, "Vzz_axis": "along b", "isotope": "63Cu", "quadrupole_coupling_size_MHz": 19.7, "highest_NQR_line_MHz": 9.83}, "S1": {"Vzz_1e21_V_per_m2": -4.33, "asymmetry": 0.87, "isotope": "33S", "quadrupole_coupling_size_MHz": 7.27, "highest_NQR_line_MHz": 4.07}, "S2": {"Vzz_1e21_V_per_m2": -1.85, "asymmetry": 0.56, "isotope": "33S", "quadrupole_coupling_size_MHz": 3.11, "highest_NQR_line_MHz": 1.63}, "S3": {"Vzz_1e21_V_per_m2": 3.64, "asymmetry": 0.38, "isotope": "33S", "quadrupole_coupling_size_MHz": 6.11, "highest_NQR_line_MHz": 3.13}, "S4": {"Vzz_1e21_V_per_m2": -3.7, "asymmetry": 0.23, "isotope": "33S", "quadrupole_coupling_size_MHz": 6.21, "highest_NQR_line_MHz": 3.13}, "S5": {"Vzz_1e21_V_per_m2": 2.51, "asymmetry": 0.69, "isotope": "33S", "quadrupole_coupling_size_MHz": 4.22, "highest_NQR_line_MHz": 2.27}}}, "ground_state": {"method": "r²SCAN", "program": "dft", "energy_above_hull_meV_per_atom": 27, "magnetic_order": "ferromagnetic", "kind_of_order_is_decided_in_this_method": null}, "notes_on_the_results": {"notes": ["In 10²¹ V/m², Vzz comes out as −7.13 (asymmetry 0.53) at Ce. That isn't given as a value, since the f shell may be partly filled, and this calculation can't be relied on for which of its orbitals are filled.", "Among the atoms of Cu, Vzz lies along 2 different directions.", "At La1, La2, S1, S2, S3, S4 and S5, a coarser mesh of k-points may change the gradient by up to a quarter, or by 0.04 × 10²¹ V/m² where it is small.", "Where the asymmetry is near 1, Vzz's sign and axis say little.", "The remaining notes are on the crystal's structure and ground state.", "The magnetic order is undecided, since the states that were compared may fill their orbitals differently.", "We don't give a verdict on whether the magnetic order is decided, which is in doubt."]}, "run_times": {"this_property": ["r²SCAN single point with electric field gradients, 3 runs (18 atoms, 480 k-points, spin-polarised): 3.6 to 8.2 min each on 16 vCPUs (Intel Xeon), summing to 17 min.", "r²SCAN search for the lowest filling of the orbitals with electric field gradients (18 atoms, 480 k-points, spin-polarised): 22 min on 16 vCPUs (Intel Xeon).", "r²SCAN single point with electric field gradients on a coarser k-mesh as a check, 3 runs (18 atoms, 240 k-points, spin-polarised): 7.0 to 11 min each on 4 vCPUs (Intel Xeon), summing to 27 min.", "r²SCAN search for the lowest filling of the orbitals with electric field gradients on a coarser k-mesh as a check (18 atoms, 240 k-points, spin-polarised): 24 min on 4 vCPUs (Intel Xeon).", "Together these used 14 vCPU-hours."]}}